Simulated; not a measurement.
{"formula": "Zn3Ti2O7", "space_group": "Cmc2_1", "property": "second-order optical susceptibility", "method": {"name": "r²SCAN perturbation theory to third order, for the electrons at low frequency with the ions held", "program": "The DFT code, with our own scripts for the figures over directions", "known_error": "In our tests on 17 crystals with gaps over 1.5 eV in r²SCAN, a main entry was typically 15% from the one measured with infrared light and at worst 3 times it, in NaNO₂, and small entries were far rougher."}, "notes": ["The response has local fields but no excitons, and keeps r²SCAN's own gap, which is about 3.0 eV on its k-mesh, though a mesh can miss the band edges.", "d is half of χ⁽²⁾, in Voigt's notation with x, y and z along a, b and c. Symmetry, and Kleinman's at low frequency, gives the entries that aren't listed, and all change sign in the inverted crystal.", "A powder's d is Kurtz and Perry's root mean square over orientations, which ignores phase matching. The largest d is a size, without its sign.", "Miller's ratio is the powder's d over the cube of the mean linear susceptibility.", "r²SCAN can make the gap of an oxide of Zn far too narrow and the electrons' response too large, as in our tests it made ZnO's d₃₃ three times what Zu et al. (arXiv:2304.14532) measured.", "The remaining notes are on the crystal's structure and ground state.", "The gap in r²SCAN is typically 20 to 30% too narrow, by our tests."], "values": {"powder_d_pm_per_V": 8.67, "largest_d_with_pump_and_harmonic_polarised_alike_pm_per_V": 14.2, "light_polarised_for_that_d": "along c", "d_pm_per_V": {"d33": -14.2, "d32": -4.84, "d31": -4.75}, "refractive_indices_for_light_polarised": {"along a": 2.374, "along b": 2.403, "along c": 2.411}, "miller_ratio_pm_per_V": 0.081}, "structure": {"cell": {"a": 18.09, "b": 5.168, "c": 5.225}, "sites": [["Zn", "4a", 0, 0.2442, 0], ["Zn", "8b", 0.1991, 0.2717, 0.0772], ["Ti", "8b", 0.1037, 0.2527, 0.5421], ["O", "4a", 0, 0.1319, 0.5875], ["O", "8b", 0.0779, 0.4283, 0.2042], ["O", "8b", 0.1299, 0.0777, 0.8441], ["O", "8b", 0.2046, 0.3588, 0.4567]], "relaxed_in": "r²SCAN", "starting_structure": "a calculated one from the Alexandria database"}, "ground_state": {"method": "r²SCAN", "program": "dft", "energy_above_hull_meV_per_atom": 68, "magnetic_order": "none"}, "run_times": {"this_property": ["r²SCAN DFPT Raman tensors and χ⁽²⁾ with their ground state (24 atoms, 3×3×3 k-mesh, 5×5×5 k-mesh for the density and further k-points of its own for the field's response): 2.8 min on 16 vCPUs (AMD EPYC)."]}}